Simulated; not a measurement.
{"formula": "C10H5F4MnO2", "space_group": "P-1", "property": "refractive index and optical absorption", "method": {"name": "r²SCAN+rVV10 by independent particles, moved to HSE06's gap, without excitons, local fields, phonons or spin–orbit coupling", "program": "dft", "known_error": "In our tests on three crystals of molecules or rare-gas atoms the refractive index was 6 to 9% too high, partly because their relaxed cells are denser than the measured ones."}, "notes": ["The onsets rest on HSE06's gap, which is too narrow in such crystals, and leave out excitons, which lower a real edge and so take back much of that error, or reverse it. In our two tests, that gap lay 0.3 and 0.4 eV above the measured edge of absorption.", "Coordinates of k are in the reciprocal axes of the conventional cell.", "The remaining notes are on the crystal's structure and ground state.", "In a crystal of molecules, the gap in r²SCAN+rVV10 was typically 35 to 45% narrower than by G₀W₀ in our tests."], "caution": "Some of these results are doubtful; see the notes after them.", "structure": {"cell": {"a": 6.407, "b": 6.671, "c": 11.462, "alpha": 82.24, "beta": 90.74, "gamma": 73.88}, "sites": [["Mn", "2i", 0.0359, 0.2392, 0.2237], ["H", "2i", 0.3038, 0.4787, 0.1004], ["H", "2i", 0.2999, 0.45, 0.3361], ["H", "2i", 0.3267, 0.098, 0.042], ["H", "2i", 0.3277, 0.0487, 0.4247], ["H", "2i", 0.3423, 0.8303, 0.2409], ["C", "2i", 0.0958, 0.9238, 0.6888], ["C", "2i", 0.1154, 0.7904, 0.8998], ["C", "2i", 0.1555, 0.552, 0.6883], ["C", "2i", 0.1602, 0.4574, 0.8043], ["C", "2i", 0.235, 0.5229, 0.5855], ["C", "2i", 0.3143, 0.3379, 0.1612], ["C", "2i", 0.3144, 0.3219, 0.2858], ["C", "2i", 0.3272, 0.136, 0.1304], ["C", "2i", 0.3266, 0.1104, 0.3326], ["C", "2i", 0.3346, -0.0051, 0.2358], ["O", "2i", 0.181, 0.0266, 0.6296], ["O", "2i", 0.2143, 0.8109, 0.9798], ["F", "2i", 0.0646, 0.2994, 0.8314], ["F", "2i", 0.1863, 0.6649, 0.4888], ["F", "2i", 0.3761, 0.3495, 0.5593], ["F", "2i", 0.3478, 0.3985, 0.8744]], "relaxed_in": "r²SCAN+rVV10", "starting_structure": "a measured one from the Crystallography Open Database"}, "values": {"refractive_index_at_long_wavelengths": 1.78, "electronic_permittivity": 3.16, "refractive_index_at_589_nm": 1.82, "refractive_index_at_589_nm_by_polarisation": {"perpendicular to the ac plane": 1.76, "at 34° from a": 1.82, "at 33° from c": 1.87}, "birefringence_at_long_wavelengths": 0.099, "birefringence_at_589_nm": 0.111, "abbe_number": 30, "onset_of_direct_absorption_at_1_per_μm_eV": 4.77, "onset_above_band_gap_eV": 0.0, "onset_of_direct_absorption_at_10_per_μm_eV": 5.73, "direct_absorption_at_589_nm_per_μm": 0, "efficiency_of_an_ideal_solar_cell_0.5_μm_thick_by_direct_absorption_percent": 0.0}, "ground_state": {"method": "r²SCAN+rVV10", "program": "dft", "energy_above_hull_meV_per_atom": 502, "magnetic_order": "none"}, "notes_on_the_results": {"notes": ["Every transition is moved up by 1.39 eV, which makes the least direct gap 4.77 eV, as in HSE06. That is also its band gap, to within 0.02 eV.", "The transition across r²SCAN+rVV10's least direct gap, at a point near k = (0.02, 0.31, 0.45), is weak: its Kane energy 2|p|²/m is 0.11 eV, as a mean over polarisations. That is summed over the 2 transitions within about 0.03 eV of the lowest. The first transition at that point whose mean Kane energy is 1 eV or more lies 1.18 eV higher.", "Some polarisation reaches 1 per μm at 4.77 eV, but from 5.24 to 5.44 eV none does, and only at 5.70 eV do they all. The first polarisation lies at 45° from a and the last at 43° from c, 74° apart. In between, the strongest absorption falls back to 0.00 per μm, at 5.36 eV.", "Up to 12 eV, the mean ε₂, smoothed by 0.1 eV, has 7 peaks, of which the lowest in energy and the most prominent are 0.52 at 5.0 eV, 5.9 at 6.1 eV, 5.3 at 7.2 eV and 4.0 at 8.2 eV.", "A weaker band lies below the main absorption, and the onset at 1 per μm may be either's.", "The remaining notes are on the crystal's structure and ground state.", "The crystal's relaxation moved far from the starting structure.", "Its volume ends 12% smaller and its cell's b ends 7% shorter than in the measured structure from which it began. The calculation leaves out thermal and zero-point expansion."]}, "run_times": {"this_property": ["HSE06 single point with band energies (44 atoms, 12 k-points, bands at 8 k-points): 25 s on 16 vCPUs (AMD EPYC).", "r²SCAN+rVV10 single point with independent-particle optics (44 atoms, 40 k-points, 20-point k-mesh for the optics, 221 bands, k·p interpolation between the k-points): 26 s on 16 vCPUs (AMD EPYC).", "r²SCAN+rVV10 single point with independent-particle optics (44 atoms, 40 k-points, 1 k-point for the optics, 73 empty bands): 29 s on 16 vCPUs (AMD EPYC).", "Together these used 21 vCPU-minutes."]}}